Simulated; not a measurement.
{"material": "HfAl₃ on AlGaN₂(000-1)", "family": "contacts to nitride semiconductors", "design": {"semiconductor": "AlGaN2", "face": "(000-1)", "contact": "HfAl3"}, "name": "HfAl₃ on AlGaN₂(000-1)", "semiconductor": "AlGaN2", "semiconductor_face": "(000-1)", "contact": "HfAl3", "contact_structure": "D0₂₃", "contact_space_group": "I4/mmm", "spin": "none, so any magnetic order is left out", "terminating_element": null, "segregated_element": null, "method": "Periodic cells of alternating semiconductor and contact, each with two interfaces and its own orientation of the contact, which takes the strain. The learned potential PET-MAD chose each cell's endings and arrangement. Our DFT code then relaxed all but the semiconductor's middle in r²SCAN (PAW, 480 eV). A barrier joins r²SCAN's Fermi level to the bulk's HSE06 band edges through the electrostatic potential in that middle, with spin–orbit coupling in the valence edge. It is the named face's, and the interface energy is the mean of that face's and the opposite one's. The interface energy is against the bulk semiconductor and the strained contact, whose strain energy is the learned potential's, at the chemical potentials given, which are in the middle of any range that is left free, and against the pure element for any added atoms. That with no reservoir has each cell at the potentials that favour it least, of those that the two crystals allow with the difference between the two mixed elements held as given. A relaxation has settled once its forces are under 0.12 eV/Å and the next step promises under 0.03 eV, or once they are under 0.35 eV/Å and two steps have gained under 0.03 eV.", "check_against_measurements": {"summary": "This method failed its comparison with measurements on such contacts. Against published electron barriers of 13 contacts on GaN and AlN, it was 1.16 eV off (root mean square), though studies of n-type and p-type layers differ by more than that among themselves. Within one study, the difference between two contacts was 1.00 eV off, which is worse than the 0.42 eV of predicting none. AlGaN₂, BN, most compounds and interface energies are unchecked. That comparison came before the search was made to favour stoichiometric faces, and a rerun of most of its cases was still worse than predicting none. The calculated gaps of GaN and AlN are 3.15 and 5.61 eV, against a measured 3.43 (Liu et al., MRS Proceedings) and 6.02 (Physical Review B 82, 075208, 2010). So these values are this method's, and aren't known to be a real contact's.", "properties": {}}, "notes": ["with one cell, the barrier is that of the arrangement found, and another search could give a different one", "across this face the ordered alloy is a stack of pure planes, and each face is tried with only three of its four endings, so which parent compound's layer the contact meets, and a surplus of up to a plane, needn't be a preference", "on this polar face the barrier is rough, as the potential's slope in the semiconductor's middle is followed in a straight line to the face", "every interface is clean and at 0 K; the search lets the outer 3 to 4 Å of each crystal mix, which for a reactive metal can take up most or all of the contact, as that may be only 11 Å thick", "the search is short and can miss the lowest arrangement, and the barriers have no image lowering or band bending", "the k-mesh is shifted to leave out the zone's centre, so states at a band's very edge aren't sampled; a negative barrier means that the Fermi level lies in the band, and its size is rough", "VASP supplied the band edges' small steps from the k-mesh to the true extrema, and the spin–orbit shift", "the two mixed elements' chemical potentials differ as the energies of formation of AlN and GaN do, or as nearly as the contact allows", "in choosing the cells, any more or less N than a stoichiometric face has was priced at whichever end of the semiconductor's range of chemical potentials favours it least", "AlGaN₂ is an ordered crystal, which stands for the alloy with equal parts", "the search could add or remove outer atoms, so the element that meets the contact needn't be the one that usually ends this face"], "electron_barrier_eV": 1.75, "hole_barrier_eV": 2.44, "hse06_band_gap_eV": 4.18, "interface_energy_J_per_m2": 1.32, "interface_energy_with_no_reservoir_J_per_m2": 1.32, "values_are": "means over the cells", "cells_without_a_result": 0, "barrier_standard_error_eV": 0.27, "barrier_standard_error_is": "from the 0.27 eV by which such a contact's cells usually scatter", "chemical_potentials_against_the_elements_eV": {"Al": -0.59, "Ga": 0.0, "N": -1.98, "Hf": 0.0}, "cells": [{"contact_face": "(001)", "contact_strains_percent": [-3.1, -6.7], "area_angstrom2": 42.8, "formula": "Al53Ga20Hf13N50", "electron_barrier_eV": 1.75, "hole_barrier_eV": 2.44, "interface_energy_J_per_m2": 1.32, "rough_electron_barrier_at_the_opposite_face_eV": -0.55, "depth_of_the_deepest_atom_whose_bonding_differs_from_the_bulks_angstrom": 5.3, "k_mesh": [6, 4, 1], "largest_force_eV_per_angstrom": 0.105, "relaxation_settled": true, "thickest_mixed_layer_angstrom": 1.5, "contact_atoms": 41, "contact_atoms_over_3.6_angstrom_from_the_semiconductors": 26, "structure_from_the_learned_potential": {"lattice_angstrom": [[4.718, 2.724, 0.0], [-6.291, 5.448, 0.0], [0.962, -2.281, 40.864]], "species": ["Al", "Al", "Al", "Al", "Al", "Al", "Hf", "Hf", "Hf", "Al", "N", "N", "N", "N", "N", "Al", "Hf", "Al", "Al", "N", "N", "N", "N", "N", "Al", "Al", "Al", "Ga", "N", "N", "N", "N", "N", "Ga", "Ga", "Ga", "Ga", "Al", "Al", "Al", "Al", "Al", "N", "N", "N", "N", "N", "Ga", "Ga", "Ga", "Ga", "Ga", "N", "N", "N", "N", "N", "Al", "Al", "Al", "Al", "Al", "N", "N", "N", "N", "N", "Ga", "Ga", "Ga", "Ga", "Ga", "N", "N", "N", "N", "N", "Al", "Al", "Al", "Al", "Al", "N", "N", "N", "N", "N", "Ga", "Ga", "Ga", "Ga", "Ga", "N", "N", "N", "N", "N", "Al", "Al", "Al", "Al", "Al", "N", "N", "N", "N", "N", "Al", "Al", "Hf", "Hf", "Hf", "Al", "Al", "Al", "Al", "Al", "Al", "Al", "Al", "Al", "Hf", "Hf", "Hf", "Al", "Al", "Al", "Al", "Al", "Al", "Hf", "Hf", "Hf", "Al", "Al", "Al"], "cartesian_positions_angstrom": [[2.604, 2.395, -17.434], [-2.41, 5.607, -17.405], [0.249, 1.078, -17.429], [-4.726, 4.245, -17.392], [1.384, 4.703, -17.173], [-0.997, 3.389, -17.094], [-4.393, 6.073, -15.09], [3.416, 3.749, -14.949], [-1.017, 5.904, -14.865], [0.422, 3.41, -14.276], [-1.383, 7.865, -14.212], [2.01, 2.469, -14.038], [-2.796, 5.3, -13.931], [0.464, 5.136, -13.546], [-1.096, 2.604, -13.516], [-2.739, 3.53, -13.342], [3.448, 1.679, -12.622], [-1.095, 2.45, -11.534], [0.285, 5.195, -11.57], [-2.772, 3.406, -11.424], [3.559, 3.338, -11.21], [-1.262, 6.244, -11.315], [-4.194, 6.28, -11.185], [0.267, 3.487, -10.612], [-5.744, 5.337, -10.671], [-2.701, 5.124, -10.689], [1.987, 2.606, -10.373], [0.277, 3.435, -8.416], [-2.586, 5.067, -8.873], [0.566, -0.175, -8.842], [2.021, 2.54, -8.487], [0.297, 5.269, -7.536], [-1.201, 2.535, -7.46], [2.139, 0.592, -7.863], [-1.181, 6.206, -8.305], [3.745, 3.187, -7.684], [-2.778, 3.417, -7.995], [-3.218, 5.493, -5.474], [-1.499, 2.704, -5.491], [0.048, 5.43, -5.517], [-0.054, -0.04, -5.426], [1.578, 2.712, -5.044], [-4.775, 6.353, -4.765], [-3.107, 3.622, -4.96], [-1.55, 6.303, -4.893], [3.122, 3.664, -4.782], [0.013, 3.641, -4.878], [-4.718, 6.356, -2.846], [-3.145, 3.632, -2.846], [-1.573, 6.356, -2.846], [3.145, 3.632, -2.846], [0.0, 3.632, -2.846], [-3.145, 5.448, -2.178], [-1.573, 2.724, -2.178], [0.0, 5.448, -2.178], [0.0, 0.0, -2.178], [1.573, 2.724, -2.178], [-3.145, 5.448, -0.286], [-1.573, 2.724, -0.286], [0.0, 5.448, -0.286], [0.0, 0.0, -0.286], [1.573, 2.724, -0.286], [-4.718, 6.356, 0.286], [-3.145, 3.632, 0.286], [-1.573, 6.356, 0.286], [3.145, 3.632, 0.286], [0.0, 3.632, 0.286], [-4.718, 6.356, 2.252], [-3.145, 3.632, 2.252], [-1.573, 6.356, 2.252], [3.145, 3.632, 2.252], [0.0, 3.632, 2.252], [-3.145, 5.448, 2.919], [-1.573, 2.724, 2.919], [0.0, 5.448, 2.919], [0.0, 0.0, 2.919], [1.573, 2.724, 2.919], [-3.145, 5.45, 4.806], [-1.57, 2.724, 4.807], [0.0, 5.447, 4.806], [0.001, 0.001, 4.807], [1.574, 2.725, 4.808], [-4.718, 6.357, 5.393], [-3.145, 3.632, 5.387], [-1.573, 6.357, 5.391], [3.145, 3.632, 5.396], [0.0, 3.631, 5.397], [-3.146, 3.634, 7.331], [-1.572, 6.358, 7.34], [1.573, 0.908, 7.342], [0.001, 3.633, 7.349], [3.142, 3.633, 7.348], [-3.144, 5.447, 8.023], [0.004, 5.453, 8.025], [-1.579, 2.728, 8.03], [-6.292, 5.451, 8.03], [1.571, 2.72, 8.042], [-3.131, 5.436, 9.89], [0.006, 5.471, 9.894], [-1.594, 2.742, 9.897], [-6.287, 5.448, 9.899], [1.579, 2.709, 9.916], [-0.008, 3.646, 10.485], [-1.569, 6.35, 10.48], [3.145, 3.641, 10.507], [-3.157, 3.646, 10.53], [-4.702, 6.33, 10.524], [-1.701, 6.551, 12.368], [-3.114, 3.596, 12.517], [0.061, 3.53, 12.553], [3.072, 3.757, 12.604], [-4.679, 6.289, 12.634], [-0.32, 6.908, 14.699], [-2.689, 5.545, 14.708], [-1.406, 3.267, 14.909], [1.01, 4.665, 14.913], [2.254, 2.409, 14.932], [-0.078, 1.054, 14.933], [0.428, 2.883, 17.057], [-3.238, 3.783, 16.907], [-2.189, 7.417, 17.058], [2.795, 4.234, 17.086], [-0.892, 5.168, 16.973], [-4.545, 6.05, 17.027], [2.26, 2.422, 19.197], [-1.409, 3.335, 19.162], [-0.355, 6.969, 19.146], [0.95, 4.697, 19.162], [-2.721, 5.603, 19.148], [-0.088, 1.063, 19.198], [2.799, 4.233, 21.309], [-0.884, 5.144, 21.215], [-4.557, 6.077, 21.303], [0.434, 2.879, 21.425], [-3.246, 3.785, 21.294], [-2.188, 7.421, 21.394]]}, "structure_relaxed_in_r2scan": {"lattice_angstrom": [[4.718, 2.724, 0.0], [-6.291, 5.448, 0.0], [0.935, -2.154, 40.777]], "species": ["Al", "Al", "Al", "Al", "Al", "Al", "Hf", "Hf", "Hf", "Al", "N", "N", "N", "N", "N", "Al", "Hf", "Al", "Al", "N", "N", "N", "N", "N", "Al", "Al", "Al", "Ga", "N", "N", "N", "N", "N", "Ga", "Ga", "Ga", "Ga", "Al", "Al", "Al", "Al", "Al", "N", "N", "N", "N", "N", "Ga", "Ga", "Ga", "Ga", "Ga", "N", "N", "N", "N", "N", "Al", "Al", "Al", "Al", "Al", "N", "N", "N", "N", "N", "Ga", "Ga", "Ga", "Ga", "Ga", "N", "N", "N", "N", "N", "Al", "Al", "Al", "Al", "Al", "N", "N", "N", "N", "N", "Ga", "Ga", "Ga", "Ga", "Ga", "N", "N", "N", "N", "N", "Al", "Al", "Al", "Al", "Al", "N", "N", "N", "N", "N", "Al", "Al", "Hf", "Hf", "Hf", "Al", "Al", "Al", "Al", "Al", "Al", "Al", "Al", "Al", "Hf", "Hf", "Hf", "Al", "Al", "Al", "Al", "Al", "Al", "Hf", "Hf", "Hf", "Al", "Al", "Al"], "cartesian_positions_angstrom": [[2.589, 2.436, -17.335], [-2.457, 5.613, -17.292], [0.229, 1.114, -17.32], [-4.78, 4.254, -17.304], [1.318, 4.722, -16.997], [-1.045, 3.39, -17.007], [-4.404, 6.04, -15.018], [3.436, 3.8, -14.884], [-1.003, 5.842, -14.78], [0.453, 3.38, -14.182], [-1.371, 7.798, -14.114], [2.026, 2.432, -13.897], [-2.789, 5.307, -13.733], [0.433, 5.1, -13.368], [-1.089, 2.59, -13.397], [-2.749, 3.502, -13.237], [3.46, 1.72, -12.662], [-1.068, 2.4, -11.469], [0.342, 5.124, -11.439], [-2.73, 3.348, -11.28], [3.59, 3.298, -11.086], [-1.12, 6.155, -10.847], [-4.157, 6.257, -11.058], [0.317, 3.405, -10.494], [-5.72, 5.373, -10.571], [-2.737, 5.09, -10.63], [2.047, 2.536, -10.287], [0.281, 3.382, -8.406], [-2.663, 5.038, -8.77], [0.547, -0.164, -8.714], [2.031, 2.491, -8.354], [0.285, 5.235, -7.586], [-1.204, 2.513, -7.424], [2.14, 0.533, -7.801], [-1.066, 6.099, -8.737], [3.754, 3.151, -7.629], [-2.771, 3.341, -8.044], [-3.227, 5.488, -5.463], [-1.498, 2.701, -5.496], [0.038, 5.438, -5.58], [-0.062, -0.032, -5.4], [1.592, 2.714, -5.136], [-4.78, 6.368, -4.748], [-3.112, 3.622, -4.94], [-1.555, 6.305, -4.877], [3.114, 3.668, -4.751], [0.026, 3.644, -4.879], [-4.718, 6.356, -2.846], [-3.145, 3.632, -2.846], [-1.573, 6.356, -2.846], [3.145, 3.632, -2.846], [0.0, 3.632, -2.846], [-3.145, 5.448, -2.178], [-1.573, 2.724, -2.178], [0.0, 5.448, -2.178], [0.0, 0.0, -2.178], [1.573, 2.724, -2.178], [-3.145, 5.448, -0.286], [-1.573, 2.724, -0.286], [0.0, 5.448, -0.286], [0.0, 0.0, -0.286], [1.573, 2.724, -0.286], [-4.718, 6.356, 0.286], [-3.145, 3.632, 0.286], [-1.573, 6.356, 0.286], [3.145, 3.632, 0.286], [0.0, 3.632, 0.286], [-4.718, 6.356, 2.252], [-3.145, 3.632, 2.252], [-1.573, 6.356, 2.252], [3.145, 3.632, 2.252], [0.0, 3.632, 2.252], [-3.145, 5.448, 2.919], [-1.573, 2.724, 2.919], [0.0, 5.448, 2.919], [0.0, 0.0, 2.919], [1.573, 2.724, 2.919], [-3.135, 5.428, 4.821], [-1.561, 2.701, 4.822], [0.01, 5.425, 4.821], [0.01, -0.021, 4.823], [1.584, 2.703, 4.823], [-4.707, 6.332, 5.379], [-3.133, 3.608, 5.371], [-1.56, 6.332, 5.377], [3.156, 3.608, 5.384], [0.012, 3.607, 5.381], [-3.121, 3.583, 7.338], [-1.546, 6.308, 7.352], [1.596, 0.858, 7.353], [0.026, 3.581, 7.358], [3.167, 3.582, 7.364], [-3.118, 5.394, 7.986], [0.032, 5.398, 7.99], [-1.553, 2.678, 7.998], [-6.265, 5.396, 8.001], [1.597, 2.667, 8.011], [-3.101, 5.355, 9.888], [0.041, 5.383, 9.897], [-1.56, 2.677, 9.902], [-6.25, 5.36, 9.91], [1.606, 2.626, 9.924], [0.028, 3.567, 10.442], [-1.535, 6.26, 10.421], [3.184, 3.571, 10.433], [-3.124, 3.565, 10.487], [-4.662, 6.244, 10.458], [-1.538, 6.322, 12.357], [-3.102, 3.54, 12.48], [0.149, 3.373, 12.529], [3.153, 3.607, 12.517], [-4.664, 6.256, 12.587], [-0.398, 7.098, 14.798], [-2.778, 5.74, 14.802], [-1.476, 3.478, 14.87], [0.886, 4.833, 14.873], [2.146, 2.577, 14.936], [-0.155, 1.249, 14.939], [0.34, 3.054, 17.017], [-3.309, 3.941, 16.942], [-2.275, 7.59, 17.026], [2.709, 4.399, 17.15], [-0.972, 5.338, 17.058], [-4.625, 6.214, 17.108], [2.193, 2.571, 19.217], [-1.485, 3.49, 19.189], [-0.424, 7.12, 19.177], [0.873, 4.846, 19.191], [-2.788, 5.755, 19.183], [-0.165, 1.215, 19.223], [2.717, 4.374, 21.277], [-0.948, 5.286, 21.221], [-4.622, 6.225, 21.293], [0.353, 3.017, 21.479], [-3.312, 3.932, 21.361], [-2.255, 7.57, 21.43]]}}], "run_times": ["structure search with the learned potential PET-MAD (136 atoms): 545 s on 16 vCPUs (AMD EPYC).", "r²SCAN relaxation in our DFT code (136 atoms): 192 s on 16 vCPUs (AMD EPYC).", "r²SCAN single point in our DFT code (136 atoms): 1,055 s on 16 vCPUs (Intel Xeon)."]}